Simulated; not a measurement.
{"formula": "InAlSb2", "space_group": "R3m", "property": "point defect", "of": {"defect": "Si on Al's site"}, "method": {"name": "r²SCAN+rVV10 supercell at one k-point, searched from several starting structures in PBEsol, corrected for its size, and set against HSE06's band edges", "program": "VASP 6.6.1, with our DFT code for the band edges and the permittivity, and pydefect 0.10.1 for the correction", "known_error": "Twenty donors' levels were 0.15 eV from measured ones on average, but the seven deeper than 0.1 eV were 0.4 off and the worst 1.4; formation energies were 0.5 eV off for Schottky and Frenkel pairs, nearly all in halides, and a like calculation of neutral oxygen vacancies was 0.8 eV off."}, "notes": ["Charges from +1 to −3 were calculated, in a supercell of 48 atoms whose images lie 11.9 Å apart. There, at one mean-value k-point, away from Γ, VASP relaxed 21 defect structures with PBEsol, and then, with r²SCAN+rVV10, the best at each charge that the defect held. A relaxation stops, often at its first step in the second functional, once it is predicted to gain under 4 meV more in the first or 8 meV in the second, and that gain is counted. One that runs out of steps may have up to 50 meV left. The size correction (after Kumagai and Oba) uses a static permittivity of 13.6 to 13.7 by axis.", "The remaining notes are on the crystal's structure and ground state.", "Without spin–orbit coupling, a narrow gap in r²SCAN+rVV10 of a compound of Sb, Te, Hg or Tl can be too wide as well as too narrow.", "With spin–orbit coupling a gap in r²SCAN+rVV10 is usually too narrow, so it needn't be nearer the real one than the gap without."], "caution": "Some of these results are doubtful; see the notes after them.", "structure": {"cell": {"a": 4.48, "c": 21.959}, "sites": [["In", "3a", 0, 0, 0], ["Al", "3a", 0, 0, 0.4989], ["Sb", "3a", 0, 0, 0.1285], ["Sb", "3a", 0, 0, 0.6199]], "relaxed_in": "r²SCAN+rVV10", "starting_structure": "a calculated one from the Alexandria database"}, "values": {"host_band_gap_eV": 1.16, "stable_charges": [1, 0], "transition_levels": [{"charges": "+1/0", "above_valence_band_eV": 0.99, "below_conduction_band_eV": 0.17}], "formation_energy_with_fermi_level_at_valence_band_top_eV": {"+1": 0.47, "0": 1.45, "-1": 2.62, "-2": 4.36}, "formation_energy_with_fermi_level_in_mid_gap_eV": 1.05, "growth_for_these_energies": {"favours_the_defect": "most", "chemical_potentials_from_elements_at_0_K_eV": {"Si": 0.0, "Al": -0.47}, "in_equilibrium_with": ["the phases into which the crystal would decompose, in its place", "elemental Sb", "elemental Si", "solid AlSb from the Materials Project"]}, "unpaired_electrons": {"+1": 0, "0": 1}, "capture_of_a_carrier": {"charge_before": 0, "captures": "hole", "zero_phonon_line_eV": 0.99, "relaxation_energy_eV": 0.15, "mean_phonon_energy_meV": 22, "huang_rhys_factor": 6.7, "classical_barrier_to_nonradiative_capture_eV": 1.18, "emission_peak_if_radiative_eV": 0.84, "emission_width_at_300_K_eV": 0.21}}, "ground_state": {"method": "r²SCAN+rVV10", "program": "our DFT code", "energy_above_hull_meV_per_atom": 15, "magnetic_order": "none"}, "notes_on_the_results": {"notes": ["Aligned by the mean electrostatic potential, HSE06's valence-band top lies 0.16 eV below r²SCAN+rVV10's, and its conduction-band bottom 0.07 eV above r²SCAN+rVV10's, whose gap is 0.93 eV with the supercell's settings. These values leave out spin–orbit coupling, which narrows the ground state's gap by 0.22 eV. Unless it is said below, a deep level stays put while those edges move, so its depth changes by that edge's shift.", "No negative state was found to be stable in the gap (though the crossing (0/−1) lies only 0.01 eV inside the conduction band).", "At a charge of +1, it has 4 Sb at 2.60 to 2.67 Å, where Al had 4 Sb at 2.66 to 2.71 Å. At a charge of 0, with one unpaired electron and 47% of the atoms' spin on one Si and one Sb, it has 4 Sb at 2.63 to 2.75 Å, where Al had 4 Sb at 2.66 to 2.71 Å.", "At a charge of −1 it or the atoms near it can rearrange, but the best such structure that was found misses being stable by 0.01 eV where it comes nearest: it has 3 Sb at 2.64 to 2.68 Å and 2 Al at 3.14 to 3.21 Å, where Al had 4 Sb at 2.66 to 2.71 Å (of which 1 Sb is now 4.19 Å away), and lies 1.8 Å off the site.", "These energies put the crystal 14 meV per atom above its competing phases of other formulas, which is within the functional's error, so it is taken as level with them, which narrows the chemical potentials' range or fixes them.", "At a charge of 0 the defect can capture a hole from the valence-band top, which frees 0.99 eV. The atoms then move, by 3.1 amu^½ Å in mass-weighted distance, and give 0.15 eV to phonons, so the emission peaks at 0.84 eV. By the forces that set off that motion, the phonons' mean energy is 22 meV, and so the Huang–Rhys factor is 6.7. That makes the band 0.13 eV wide at half its height in the cold, and 0.21 eV at 300 K. The two states' parabolas cross 1.2 eV up, which is the classical barrier to capture without light. Any error in HSE06's gap passes into these energies. Stiff modes rule the phonons' mean energy, so the Huang–Rhys factor is a lower bound. In our tests in GaN, this method's emission peaks were 0.15 to 0.9 eV too low.", "With the Fermi level at the valence-band top, the formation energy is 6.29 eV at a charge of −3. By these runs that charge is never stable, and in a larger cell the defect may not keep it.", "At a charge of −2, where it isn't stable, the last carriers may be the band's own, which only so small a cell holds near the defect. Only the nearest neighbours are listed, so longer bonds may be left out.", "The remaining notes are on the crystal's structure and ground state.", "The crystal lies 15 meV per atom above another structure of this formula, one from Alexandria in space group I-42d."]}, "run_times": {"this_property": ["Our DFT code, r²SCAN single point, 2 runs (4 atoms): 4 s (108 k-points) and 7 s (338 k-points) on 4 vCPUs (AMD EPYC).", "Our DFT code, r²SCAN single point with band energies, 3 runs (4 atoms, 196 k-points): from 6 s (bands at 3 k-points) to 10 s (bands at 98 k-points) on 4 vCPUs (AMD EPYC), summing to 25 s.", "Our DFT code, HSE06 single point (4 atoms, 108 k-points): 15 s on 16 vCPUs (AMD EPYC).", "Our DFT code, r²SCAN DFPT Γ-point phonons, permittivity and Born charges with their ground state (4 atoms, 196 k-points, 9×9×9 k-mesh for the density and further k-points of its own for the field's response): 57 s on 16 vCPUs (AMD EPYC).", "pydefect, finite-size charge corrections, 24 runs: 2 to 3 s each on 4 vCPUs (Intel Xeon), summing to 52 s.", "Its runs, timed or not, include those on the perfect crystal, and any on an element, but not those behind its hull of competing phases."]}}